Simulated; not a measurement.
{"formula": "PbO", "space_group": "Pbcm", "property": "point defect", "of": {"defect": "interstitial Li"}, "method": {"name": "HSE06 supercell at one k-point, with the atoms held where r²SCAN+rVV10 left them after a search in PBEsol, and corrected for its size", "program": "VASP 6.6.1, with our DFT code for the band gap and the permittivities, and pydefect 0.10.1 for the correction", "known_error": "This sort of defect wasn't checked systematically, but donors' levels deeper than 0.1 eV were 0.3 eV from measured ones on average, and anion vacancies' 0.5 eV."}, "notes": ["Charges from +1 to −1 were calculated, in a supercell of 64 atoms whose images lie 11.1 Å apart. There, at one mean-value k-point, away from Γ, VASP relaxed seven defect structures with PBEsol, and then, with r²SCAN+rVV10, the best at each charge that the defect held. A relaxation stops, often at its first step in the second functional, once it is predicted to gain under 4 meV more in the first or 8 meV in the second, and that gain is counted. One that runs out of steps may have up to 50 meV left. The size correction (after Kumagai and Oba) uses a static permittivity of 9 to over 200 by axis.", "Only the nearest neighbours are listed, so longer bonds may be left out.", "In such a compound of Pb, HSE06's gap may be too wide as well as too narrow, and the levels' depths err with it.", "The remaining notes are on the crystal's structure and ground state.", "The gap in r²SCAN+rVV10 is typically 20 to 30% too narrow, by our tests.", "With spin–orbit coupling a gap in r²SCAN+rVV10 is usually too narrow, so it needn't be nearer the real one than the gap without."], "caution": "Some of these results are doubtful; see the notes after them.", "structure": {"cell": {"a": 5.93, "b": 5.509, "c": 4.706}, "sites": [["Pb", "4d", 0.2298, 0.0109, 0.25], ["O", "4d", 0.1329, 0.407, 0.25]], "relaxed_in": "r²SCAN+rVV10", "starting_structure": "a measured one from the Crystallography Open Database"}, "values": {"host_band_gap_eV": 2.96, "stable_charges": null, "transition_levels": null}, "ground_state": {"method": "r²SCAN+rVV10", "program": "our DFT code", "energy_above_hull_meV_per_atom": 0, "magnetic_order": "none"}, "notes_on_the_results": {"notes": ["VASP then ran HSE06 on four of the defect's structures and on the perfect cell, with the atoms held. Those are the states that were stable in r²SCAN or might become so, and the hybrid hasn't tested any other charge. The valence-band top is the perfect cell's highest level, moved by r²SCAN's step from its k-point to the true top, and the gap of 3.0 eV is HSE06's by our DFT code. These values leave out spin–orbit coupling, which narrows the ground state's gap by 0.12 eV.", "The study in r²SCAN has these doubts. At a charge of 0 the electron is loosely trapped. In our tests such ones came out up to 1.1 eV deeper than in HSE06, so that charge's energy and levels aren't settled. A charge more negative than 0 would be unusual for this defect, and isn't counted. Whether a charge more negative than 0 is stable isn't known, since that turns on an energy that this method can't give. The hybrid ran only on its structures, so a level beside a charge of −1 isn't settled here either.", "As the Fermi level rises through the gap, the defect's charge seems to go from +1 to −1. (+1/−1) isn't settled, and came out 2.89 eV above the valence-band top and 0.07 eV below the conduction-band bottom. It takes more than one electron at once, but there the charge 0 lies 0.06 eV higher by a hydrogen-like estimate, so near that a negative U isn't shown.", "Counting from the valence-band top, the study from r²SCAN+rVV10's energies, in the same gap, has (+1/0) at 2.78 eV; (0/−1) unsettled at 2.91 eV. That study's energy at a charge of 0 isn't plain r²SCAN's, whose self-interaction tends to spread a carrier. The trapped electron's energy is taken from its orbital, as calculated in the same structure without that carrier. Not all of that study's levels are settled.", "At a charge of +1, it has 4 O at 1.85 to 2.15 Å. At a charge of −1, it has 3 O at 1.86 to 2.24 Å, and one Pb atom has moved 1.2 Å away from it.", "At a charge of −1 the defect has more electrons than its kind usually holds. The extra electrons may be trapped on the host's atoms beside it, and no run shows whether they would be lower if trapped far away."]}, "run_times": {"this_property": ["Our DFT code, r²SCAN single point, 2 runs (8 atoms): 4 s (240 k-points) and 5 s (72 k-points) on 4 vCPUs (AMD EPYC 9R45).", "Our DFT code, r²SCAN single point with band energies, 5 runs (8 atoms): from 4 s (72 k-points, bands at 15 k-points) to 12 s (72 k-points, bands at 49 k-points) on 4 vCPUs, summing to 36 s.", "Our DFT code, HSE06 single point with band energies (8 atoms, 64 k-points, bands at 5 k-points): 53 s on 16 vCPUs (AMD EPYC).", "Our DFT code, r²SCAN DFPT Γ-point phonons, permittivity and Born charges with their ground state (8 atoms, 96 k-points, further k-points of its own for the field's response): 20 s on 16 vCPUs (AMD EPYC).", "Our DFT code, r²SCAN DFPT Γ-point phonons with their ground state (8 atoms, 384 k-points): 33 s on 16 vCPUs (AMD EPYC).", "pydefect, finite-size charge corrections, 13 runs: 3 to 4 s each on 4 vCPUs (AMD EPYC), summing to 44 s.", "Its runs, timed or not, include those on the perfect crystal, and the semilocal search for the defect's structures."]}}